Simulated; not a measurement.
{"formula": "Ti4Cr3Mn5", "space_group": "Amm2", "property": "surface energy and work function", "of": {"face": "(1 0 0)", "terminations": ["half a plane of Cr, with Ti at 0.50 Å and 3 Mn at 1.94 Å beneath it as cut", "half a plane of Cr, with Ti at 0.53 Å and CrMn2 at 1.95 Å beneath it as cut"]}, "method": {"name": "r²SCAN on a slab", "program": "dft", "known_error": "In our r²SCAN tests on four faces of Fe and Ni, work functions were 0.25 to 1.0 eV too low, and Fe's mean surface energy matched measurement; other magnets' are untested."}, "notes": ["The slab was started in the crystal's magnetic order, and no other was tried at the face.", "The surface stress is rough: in our test on one face of a metal, it went from 0.8 to 1.9 N/m with the mesh and the thickness.", "The moments are sizes, for each element's outermost atoms, however deep those lie. Each is within a sphere whose radius is about 0.4 of its atom's shortest bond, so a change in that bond at the face changes the value by that alone.", "The cut leaves half of one plane on each side, and a face that ends in a whole plane can have very different values.", "The cut breaks 23.3 Ti–Mn (2.81 to 2.85 Å), 18.7 Ti–Cr (2.81 to 2.95 Å), 14.0 Ti–Ti (2.91 to 3.12 Å), 11.7 Cr–Mn (2.44 Å) and 2.3 Cr–Cr (2.47 Å) bonds per nm², for the two new faces together.", "The slab's two sides differ, so its energy and stress are their means, and any pair of numbers is in the order of the terminations.", "The slab is bare and stoichiometric. A learned potential (PET-OMat) chose its cut and starting positions, from which r²SCAN relaxed it, with its middle held. A reconstruction may have been missed, and no other thickness was tried.", "The remaining notes are on the crystal's structure and ground state.", "r²SCAN puts the magnetic metals Cr, Fe and Co too low in energy beside many of their compounds, so one that has been made can seem unstable, most of all where that element is among its competing phases.", "r²SCAN can give a metal moments that are too large, or that the real one lacks, and can choose the wrong order."], "structure": {"cell": {"a": 7.775, "b": 5.026, "c": 8.526}, "sites": [["Ti", "4c", 0.1826, 0, 0], ["Ti", "4c", 0.314, 0, 0.32], ["Cr", "2a", 0, 0, 0.4829], ["Cr", "4c", 0.2502, 0, 0.6606], ["Mn", "2b", 0.5, 0, 0.8339], ["Mn", "4d", 0, 0.2463, 0.2464], ["Mn", "4e", 0.5, 0.2462, 0.0717]], "relaxed_in": "r²SCAN", "starting_structure": "a guess, made by putting other elements into another crystal's structure, and relaxing or resizing it with learned potentials", "slab": {"atoms": 48, "thickness_A": 15.6, "surface_cell": {"a": 5.03, "b": 8.53, "gamma": 90.0}}}, "values": {"mean_surface_energy_J_per_m2": 2.51, "work_function_eV": [3.31, 3.25], "mean_tensile_surface_stress_averaged_over_directions_N_per_m": -1.3, "outer_atoms_move_out_from_slab_middle_A": [{"Cr": 0.11}, {"Cr": 0.1}], "moment_within_spheres_of_topmost_atoms_μB": [{"Cr": 3.52, "Ti": 1.15, "Mn": 2.95}, {"Cr": 3.42, "Ti": {"least": 0.83, "greatest": 1.21}, "Mn": 2.79}], "their_moment_within_spheres_in_the_crystal_μB": [{"Cr": 2.03, "Ti": 0.42, "Mn": 2.58}, {"Cr": 2.03, "Ti": 0.41, "Mn": 2.41}]}, "ground_state": {"method": "r²SCAN", "program": "dft", "energy_above_hull_meV_per_atom": 37, "magnetic_order": "antiferromagnetic"}, "notes_on_the_results": {"notes": ["Another cut of this face gives 2.37 J/m², as the mean of its two sides.", "The remaining notes are on the crystal's structure and ground state.", "Against the structure on which the magnetic orders were first compared, the lowest one's relaxation shifts atoms by up to 0.10 Å."]}, "run_times": {"this_property": ["The learned potential PET-OMat, first guess at the structure, which DFT may not use (24 atoms): 12 s on 4 vCPUs (AMD EPYC).", "The learned potential PET-OMat, screening and relaxations of candidate slabs, 3 runs (at most 96 atoms): from 2.0 min (1 face) to 6.7 min (9 faces) on 16 vCPUs, summing to 12 min.", "r²SCAN relaxation in a fixed cell, 4 runs (spin-polarised, cell with vacuum): from 3.9 min (48 atoms, 40 k-points, 6 steps) to 11 min (48 atoms, 40 k-points, 7 steps) on 16 vCPUs (Intel Xeon), summing to 32 min.", "r²SCAN single point, 7 runs (spin-polarised): from 1.7 min (24 atoms, 693 k-points) to 9.5 min (72 atoms, 42 k-points, cell with vacuum) on 16 vCPUs (Intel Xeon), summing to 34 min.", "Together these used 21 vCPU-hours.", "These runs were for 4 cuts of its faces together."]}}